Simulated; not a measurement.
{"formula": "Mg2Ge", "space_group": "Fm-3m", "property": "the gap and the moments in a hybrid functional", "method": {"name": "a hybrid functional, starting from the crystal as relaxed in r²SCAN", "program": "dft", "settings": {"hybrid": "PBE0"}, "run_in": "PBE0", "as_run": ["The DFT code calculated the crystal as relaxed in r²SCAN, with no atom moved, in PBE0, which has 25% exact exchange at every range, with the rest of exchange and correlation from PBE."], "in_general": "Bands and any moments are made self-consistent in the hybrid from the ground state's magnetic order, with atoms held and without spin–orbit coupling. The less a crystal screens, the more exact exchange it needs. In our tests against 125 nonmagnetic solids' measured gaps, HSE06 was mostly nearer where PBE0 gave under 5 eV, which averaged 0.5 too wide. PBE0 was nearer above. Beyond 6.5 eV both fell short. The DFT code gives the levels and the moments, and our own scripts find the band edges among them."}, "notes": ["The DFT code calculated the crystal as relaxed in r²SCAN, with no atom moved, in PBE0, which has 25% exact exchange at every range, with the rest of exchange and correlation from PBE."], "structure": {"cell": {"a": 6.367}, "sites": [["Mg", "8c", 0.25, 0.25, 0.25], ["Ge", "4a", 0, 0, 0]], "relaxed_in": "r²SCAN", "starting_structure": "a measured one from the Crystallography Open Database"}, "values": {"band_gap_by_PBE0_in_eV": 1.11}, "notes_on_the_results": {"notes": ["Band gap (PBE0): 1.11 eV, indirect, from Γ to X. The least direct gap is 2.33 eV, at Γ. r²SCAN's own gap is 0.44 eV, and its least direct gap is 1.67 eV."]}, "run_times": {"this_calculation": ["PBE0 single point (3 atoms, 6×6×6 k-mesh): 4 s on 16 vCPUs (Intel Xeon).", "PBE0 single point with band energies (3 atoms, 6×6×6 k-mesh, bands at 1 k-point): 6 s on 16 vCPUs (Intel Xeon).", "Together these used 2.7 vCPU-minutes."]}}